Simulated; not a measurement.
{"formula": "InCrO4Cl", "space_group": "C2/m", "property": "refractive index and optical absorption", "method": {"name": "r²SCAN by independent particles, moved to HSE06's gap, without excitons, local fields, phonons or spin–orbit coupling", "program": "dft", "known_error": "In our tests on 54 crystals with direct gaps over 1.2 eV, it missed the refractive index measured below the gap by 3% on average, while Abbe numbers were about a quarter too high, and absorption near the edge was often only half the measured."}, "notes": ["The chromate ion also absorbs light below this gap, by an excitation within the ion, so the gap is no edge of absorption. The onsets and the Abbe number are then too high, and the index too low.", "The onsets share the error of HSE06's gap. We have no test on chromates, and in our tests on 35 oxides of other early transition metals with wide gaps, HSE06 lay 1.0 eV above the measured edge of absorption on average.", "Coordinates of k are in the reciprocal axes of the conventional cell.", "The remaining notes are on the crystal's structure and ground state.", "In a chromate or an alkali metal's vanadate, the gap in r²SCAN can be too wide, as four were by 15 to 23% in our tests."], "structure": {"cell": {"a": 8.771, "b": 6.883, "c": 8.997, "beta": 116.46}, "sites": [["In", "4i", 0.0498, 0, 0.2244], ["Cr", "4i", 0.3103, 0, 0.6621], ["Cl", "4i", 0.2112, 0, 0.0533], ["O", "4i", 0.1307, 0, 0.6757], ["O", "4i", 0.2669, 0, 0.4647], ["O", "8j", 0.076, 0.3084, 0.2463]], "relaxed_in": "r²SCAN", "starting_structure": "a calculated one from the Alexandria database"}, "values": {"refractive_index_at_long_wavelengths": 1.99, "electronic_permittivity": 3.97, "refractive_index_at_589_nm": 2.08, "refractive_index_at_589_nm_by_polarisation": {"at 21° from a": 2.06, "along b": 2.07, "at 48° from c": 2.1}, "birefringence_at_long_wavelengths": 0.037, "birefringence_at_589_nm": 0.044, "abbe_number": 15, "onset_of_direct_absorption_at_1_per_μm_eV": 3.73, "onset_above_band_gap_eV": 0.11, "onset_of_direct_absorption_at_10_per_μm_eV": 3.93, "direct_absorption_at_589_nm_per_μm": 0, "efficiency_of_an_ideal_solar_cell_0.5_μm_thick_by_direct_absorption_percent": 0.4}, "ground_state": {"method": "r²SCAN", "program": "dft", "energy_above_hull_meV_per_atom": 0, "magnetic_order": "none"}, "notes_on_the_results": {"notes": ["Every transition is moved up by 1.02 eV, which makes the least direct gap 3.73 eV, as in HSE06. The band gap in HSE06 is 3.62 eV, and without phonons nothing is absorbed between the two.", "The transition across r²SCAN's least direct gap, at a point near k = (0.79, 0, −0.57), is weak: its Kane energy 2|p|²/m is 0.18 eV, as a mean over polarisations. No transition at that point up to 3.0 eV higher has a mean Kane energy of 1 eV.", "Some polarisation reaches 1 per μm at 3.73 eV, and at 4.01 eV all of them do, a spread of 0.28 eV. The first polarisation lies along b and the last at 49° from c, 90° apart.", "Up to 11 eV, the mean ε₂, smoothed by 0.1 eV, has peaks of 4.9 at 4.4 eV, 4.9 at 6.8 eV and 3.8 at 8.2 eV."]}, "run_times": {"this_property": ["HSE06 single point with band energies (14 atoms, 48 k-points, bands at 6 k-points): 29 s on 16 vCPUs (Intel Xeon).", "r²SCAN single point with independent-particle optics (14 atoms, 75 k-points, 117 bands, k·p interpolation between the k-points): 79 s on 4 vCPUs (Intel Xeon).", "r²SCAN single point with independent-particle optics (14 atoms, 75 k-points, 1 k-point for the optics, 35 empty bands): 29 s on 4 vCPUs (Intel Xeon).", "Together these used 15 vCPU-minutes."]}}